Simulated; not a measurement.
{"formula": "Y3Zn2Al3", "space_group": "Cmcm", "property": "electric field gradients and quadrupole couplings", "method": {"name": "r²SCAN", "program": "dft", "known_error": "In our tests on 74 crystals, none a known magnet or with a U, 83 quadrupole couplings lay typically 10% from the measured ones, but small ones can be far off, and in four salts with nearly degenerate d orbitals Fe's Mössbauer splittings were mostly 1.6 to 3 times too large."}, "notes": ["The gradients are for atoms at rest. Vzz is the tensor's principal value of largest size. A coupling is the size of eQVzz/h, for the isotope's tabulated quadrupole moment Q (Stone, IAEA, INDC(NDS)-0833, 2021). A site's number counts its element's sites in the structure's order.", "The gradients are those of the magnetic state, whose order, uneven filling of the orbitals or slight distortion can give a site a gradient or an asymmetry that the structure's symmetry forbids. Where it makes a site's atoms differ, the largest is given. An NQR line leaves out the hyperfine field of that order, which would split it."], "caution": "Some of these results are doubtful; see the notes after them.", "values": {"sites": {"Y1": {"Vzz_1e21_V_per_m2": 3.87, "asymmetry": 0.38}, "Y2": {"Vzz_1e21_V_per_m2": 3.49, "asymmetry": 0.85}, "Zn": {"Vzz_1e21_V_per_m2": 2.78, "asymmetry": 0.13, "isotope": "67Zn", "quadrupole_coupling_size_MHz": 8.21, "highest_NQR_line_MHz": 2.45}, "Al1": {"Vzz_1e21_V_per_m2": 1.48, "asymmetry": 0.82, "Vzz_axis": "along c", "isotope": "27Al", "quadrupole_coupling_size_MHz": 5.25, "highest_NQR_line_MHz": 1.43}, "Al2": {"Vzz_1e21_V_per_m2": 1.51, "asymmetry": 0.29, "Vzz_axis": "at 75° to its shortest bond (to Zn)", "isotope": "27Al", "quadrupole_coupling_size_MHz": 5.36, "highest_NQR_line_MHz": 1.58}}}, "structure": {"cell": {"a": 4.406, "b": 10.666, "c": 14.67}, "sites": [["Y", "4c", 0, 0.133, 0.25], ["Y", "8f", 0, 0.4114, 0.112], ["Zn", "8f", 0, 0.2947, 0.5998], ["Al", "4c", 0, 0.8386, 0.25], ["Al", "8f", 0, 0.1159, 0.0378]], "relaxed_in": "r²SCAN", "starting_structure": "a calculated one from the Alexandria database"}, "ground_state": {"method": "r²SCAN", "program": "dft", "energy_above_hull_meV_per_atom": 7, "magnetic_order": "ferromagnetic"}, "notes_on_the_results": {"notes": ["By Löwdin's projections, Al1's p orbital along the axis of Vzz holds 0.88 electrons, and the two across it 0.98 each on average; Al2's p orbital along the axis of Vzz holds 0.86 electrons, and the two across it 0.98 each on average. These counts move charge from anions to cations, so they compare only between sites with like neighbours, and to about 0.03 electron. In our tests an imbalance of under 0.2 electron followed the gradient poorly.", "At Y1, Y2 and Zn, a coarser mesh of k-points may change the gradient by up to a quarter, or by 0.04 × 10²¹ V/m² where it is small.", "Where the asymmetry is near 1, Vzz's sign and axis say little.", "The remaining notes are on the crystal's structure and ground state.", "DFT often gives a metal weak moments that the real one lacks, so this one's may not be real."]}, "run_times": {"this_property": ["r²SCAN single point with electric field gradients, 2 runs (16 atoms, spin-polarised): 46 s (288 k-points) and 88 s (648 k-points) on 16 vCPUs (AMD EPYC).", "r²SCAN single point (16 atoms, 288 k-points, spin-polarised): 55 s on 16 vCPUs (AMD EPYC).", "Together these used 50 vCPU-minutes."]}}